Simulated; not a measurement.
{"material": "Pnma LaYO₃(001) on Fm-3m Cu(110)", "what": "A dielectric film's permittivity, and the inverse capacitance of its ideal interface, calculated in r²SCAN+rVV10", "check_against_measurements": "The interface capacitance from this method failed its check against measurements, so it is only an ideal, abrupt interface's and shouldn't be taken for a real device's. On six measured capacitors it did worse than guessing, being about 60 m²/F too low for two of amorphous Al₂O₃, for which sapphire stood in, and from 7 too low to 9 too high for the others. The permittivities were far better than guessing, but also missed the bars that were set beforehand: the static one through a few crystals with soft modes, and the electronic one narrowly.", "cell": {"method": "Both lattices are from r²SCAN+rVV10 in VASP, and the electrode is strained to fit the film. This is the pair's smallest fit, whose faces needn't be those that would grow. The learned potential PET-MAD, with D3's dispersion, relaxed 32 placings and chose the endings and how the two lie. r²SCAN+rVV10 in our DFT code then relaxed the stack to 0.01 eV/Å, within any symmetry that it nearly had, and with the electrode's last 3 Å held where that potential left it. The DFT runs have no spin. It wasn't searched for unstable modes, and nothing tests whether the two would react.", "film": {"bulk_lattice_lengths_A": [6.075, 8.487, 5.868], "atoms": 90, "thickness_between_outer_atoms_A": 25.1, "plane_at_the_interface_before_relaxing": "3 O"}, "electrode": {"bulk_lattice_lengths_A": [3.569, 3.569, 3.569], "atoms": 48, "thickness_between_outer_atoms_A": 9.0, "plane_at_the_interface_before_relaxing": "6 Cu", "strain_in_the_plane": "−1.7% and −2.9%"}, "shortest_distance_across": "1.99 Å, from the electrode's Cu to the film's O"}, "definitions": "The permittivity is along the film's normal. For a film of thickness t, 1/C per area is t/(ε ε₀) plus this one interface's inverse capacitance, and a capacitor's other interface adds its own. t counts from where the film would begin if all its atoms had the density of its middle, and each Å by which that plane is moved into the film adds 11.29/ε m²/F. A negative value only means that the film acts thinner than t. The added oxide thickness is the same quantity in Å of SiO₂. The electrode's imperfect screening is included. A small part of that, the Fermi level's rise within its bands, was worked out from its levels outside the program. Here t counts from 0.90 Å above the electrode's highest atom. Our DFT code's own output counts t from the input's dielectric_boundary, midway between the two sides, and lacks that small part, so it prints another value.", "with_relaxed_ions": {"method": "r²SCAN+rVV10, on 4×3 k-points with 0.15 eV of Gaussian smearing. A charged sheet over the film draws in 3×10¹² electrons per cm², and the values come from a straight line through the potential's change in the film. The ions relax in its field, at 0 K, with the film free along its normal and in shear but clamped in its plane. Constant forces cancel those that the first relaxation left.", "program": "Our DFT code (PAW, 500 eV)", "known_error": "The permittivity was a median of 4% from measurements at room temperature, on 39 crystals, but four of the five measured above 30 came out 18 to 110% too high. The inverse capacitance failed its check, and in trials on about 40 stacks a thicker film, a tighter relaxation or an electrode's finer k-mesh moved it by up to 0.8 m²/F, but for one that then fell into another structure.", "warnings": ["Some of these results are doubtful; see the notes after them."], "why_null": "The film is too thin or uneven for one permittivity, which varies by 7% in its middle.", "errors_from_the_lines_bend_and_any_leak_alone": {"permittivity": 2.0, "inverse_capacitance_m2_per_F": 0.3}, "static_permittivity": null, "inverse_interface_capacitance_m2_per_F": 0.5, "added_oxide_thickness_A": 0.2, "notes_on_the_results": {"warnings": ["The gate stack's results may be inaccurate because the permittivity varies by 6.8% near the middle of the film. Use a thicker film of one material.", "So high a permittivity rests on a soft mode, and is very sensitive to the lattice and the temperature."]}}, "with_frozen_ions": {"method": "r²SCAN+rVV10, on 4×3 k-points with 0.15 eV of Gaussian smearing. A charged sheet over the film draws in 3×10¹² electrons per cm², and the values come from a straight line through the potential's change in the film. The ions are frozen.", "program": "Our DFT code (PAW, 500 eV)", "known_error": "The permittivity was 5% too high on average, against 36 measured crystals. This inverse capacitance wasn't compared with measurements. A k-mesh twice as fine moved it by up to 0.3 m²/F on ten electrodes. VASP repeated it within 0.5 on five of the six stacks that had a value in both codes.", "errors_from_the_lines_bend_and_any_leak_alone": {"permittivity": 0.006, "inverse_capacitance_m2_per_F": 0.05}, "electronic_permittivity": 4.39, "inverse_interface_capacitance_m2_per_F": -0.4, "added_oxide_thickness_A": -0.2}, "bulk_crystal": {"method": "The dielectric response of the film's bulk crystal in r²SCAN+rVV10, along the film's normal, at 0 K and in a fixed cell", "program": "our DFT code", "known_error": "Against measurements, the electronic value was 5% too high on average (41 crystals). The static one was a median of 5% off (43), but up to 60% too high where a mode is soft, and over three times too high in rutile.", "warnings": ["Some of these results are doubtful; see the notes after them."], "pressure_at_this_lattice_GPa": 0.1, "static_permittivity": 30.7, "electronic_permittivity": 4.38, "notes_on_the_results": {"warnings": ["The static dielectric tensor may be off by 0.3% because a polar mode is soft. Rerun with .accuracy('high') and without any SCF tolerance, then compare the two tensors."]}}, "structure": {"about": "As relaxed above. The first 90 atoms are the film's.", "cell_in_the_plane_A": [[6.075, 0.0], [0.0, 8.487]], "symbols": "O O O La Y Y La O O O O O O La Y Y La O O O O O O La Y Y La O O O O O O La Y Y La O O O O O O La Y Y La O O O O O O La Y Y La O O O O O O La Y Y La O O O O O O La Y Y La O O O O O O La Y Y La O O O Cu Cu Cu Cu Cu Cu Cu Cu Cu Cu Cu Cu Cu Cu Cu Cu Cu Cu Cu Cu Cu Cu Cu Cu Cu Cu Cu Cu Cu Cu Cu Cu Cu Cu Cu Cu Cu Cu Cu Cu Cu Cu Cu Cu Cu Cu Cu Cu", "positions_A": "2.09 3.94 41.59; 2.09 0.09 41.59; 0.34 6.26 41.23; 3.10 2.02 40.88; 0.06 8.36 40.74; 0.06 4.17 40.74; 2.74 6.26 40.99; 5.53 2.02 40.49; 4.16 4.76 39.69; 4.16 7.76 39.69; 0.89 4.48 38.81; 0.89 8.04 38.81; 2.55 2.02 38.66; 5.59 6.26 38.02; 2.91 8.37 37.90; 2.91 4.15 37.90; 0.19 2.02 37.76; 3.23 6.26 37.14; 4.71 3.51 36.73; 4.71 0.53 36.73; 1.70 3.52 36.11; 1.70 0.52 36.11; 0.20 6.26 35.73; 3.20 2.02 35.06; -0.15 -0.11 34.96; -0.15 4.14 34.96; 2.58 6.26 34.85; 5.59 2.02 34.19; 4.07 4.73 33.83; 4.07 7.79 33.83; 1.05 4.73 33.16; 1.05 7.79 33.16; 2.54 2.02 32.77; 5.63 6.26 32.12; 2.90 -0.10 32.02; 2.90 4.13 32.02; 0.16 2.01 31.94; 3.26 6.26 31.27; 4.77 3.56 30.91; 4.77 0.46 30.91; 1.73 3.57 30.21; 1.73 0.47 30.21; 0.22 6.26 29.85; 3.20 2.02 29.17; -0.14 -0.11 29.09; -0.14 4.14 29.09; 2.60 6.26 29.01; 5.58 2.01 28.34; 4.07 4.72 27.97; 4.07 7.80 27.97; 1.02 4.71 27.27; 1.03 7.79 27.28; 2.54 2.02 26.91; 5.63 6.25 26.24; 2.89 -0.11 26.16; 2.90 4.14 26.15; 0.16 2.02 26.07; 3.25 6.26 25.39; 4.76 3.56 25.02; 4.75 0.49 25.03; 1.73 3.56 24.33; 1.71 0.49 24.36; 0.21 6.26 23.98; 3.21 2.01 23.33; -0.14 -0.10 23.23; -0.14 4.13 23.21; 2.59 6.25 23.11; 5.57 2.01 22.46; 4.09 4.72 22.06; 4.07 7.81 22.10; 1.04 4.75 21.42; 1.05 7.78 21.44; 2.54 2.01 21.05; 5.63 6.29 20.40; 2.88 -0.09 20.30; 2.88 4.11 20.29; 0.15 1.99 20.15; 3.24 6.25 19.59; 4.69 3.49 19.07; 4.80 0.36 19.21; 1.60 3.54 18.51; 1.57 0.51 18.54; 0.18 6.23 18.07; 3.12 2.02 17.42; 5.84 8.33 17.31; 5.86 4.12 17.32; 2.62 6.26 17.37; 5.53 1.97 16.60; 3.80 4.47 16.48; 3.68 8.20 16.67; 2.66 6.04 6.00; 0.64 6.74 7.19; 2.66 6.04 8.50; 0.64 6.75 9.77; 2.67 6.04 11.06; 0.65 6.73 12.30; 2.66 6.07 13.62; 0.66 6.71 14.83; 2.66 1.79 6.00; 0.64 2.50 7.19; 2.66 1.79 8.50; 0.64 2.50 9.79; 2.67 1.80 11.07; 0.64 2.49 12.37; 2.65 1.83 13.68; 0.69 2.43 14.99; 4.68 7.45 6.00; 2.66 8.16 7.19; 4.69 7.45 8.50; 2.66 8.16 9.78; 4.69 7.46 11.06; 2.67 8.18 12.36; 4.71 7.46 13.64; 2.67 8.20 14.95; 4.68 3.21 6.00; 2.66 3.91 7.19; 4.69 3.21 8.50; 2.67 3.92 9.78; 4.69 3.21 11.06; 2.66 3.94 12.35; 4.68 3.23 13.59; 2.62 3.95 14.93; 0.63 0.38 6.00; 4.69 1.09 7.19; 0.64 0.38 8.50; 4.69 1.09 9.79; 0.64 0.38 11.08; 4.69 1.08 12.36; 0.68 0.34 13.68; 4.72 1.14 14.82; 0.63 4.62 6.00; 4.69 5.33 7.19; 0.64 4.62 8.50; 4.69 5.33 9.78; 0.64 4.61 11.07; 4.70 5.34 12.35; 0.64 4.58 13.72; 4.68 5.36 14.86"}, "run_times": ["structure search with the learned potential PET-MAD and D3 (138 atoms): 193 s on 16 vCPUs (AMD EPYC).", "r²SCAN+rVV10 relaxation of the stack in our DFT code (138 atoms): 1,397 s on 16 vCPUs (AMD EPYC).", "r²SCAN+rVV10 gating of the stack with frozen ions in our DFT code (138 atoms): 754 s on 32 vCPUs (AMD EPYC).", "r²SCAN+rVV10 gating of the stack with relaxed ions in our DFT code (138 atoms): 3,453 s on 60 vCPUs (Intel Xeon).", "r²SCAN+rVV10 dielectric response of the bulk crystal in our DFT code (20 atoms): 136 s on 16 vCPUs (AMD EPYC)."]}